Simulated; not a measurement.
{"formula": "KAg2SbS4", "space_group": "I-42m", "property": "Seebeck coefficient against doping and temperature", "of": {"carriers": "electrons"}, "method": {"name": "Boltzmann equation at a constant relaxation time, on r²SCAN's bands with spin–orbit coupling and without rVV10", "program": "The DFT code and BoltzTraP2 26.3.1", "known_error": "In our tests on 18 doped crystals with gaps under 1 eV in r²SCAN, it missed 76 measured coefficients by 24 μV/K in the median, and nine in ten by under 100."}, "notes": ["BoltzTraP2 interpolated the bands from 80 k-points that symmetry leaves distinct, and misses further points near the edges by about 1 meV.", "The undoped values hang on the gap, and the coefficient above all on the assumption that electrons and holes have the same relaxation time. At 300 and 600 K they hold only for a perfect crystal, since a real one's defects can outnumber so few carriers. At 300 K the coefficient can be tens of μV/K off, since the sums count no state over 18 kT from the Fermi level.", "Each mass is that of one parabolic band with as many electrons and the same conductivity or Seebeck coefficient. Those are of the electrons alone, and count the undoped crystal's own among them.", "The values without an axis are for grains of all orientations side by side.", "While one sign of carrier conducts, the coefficient depends on how the relaxation time changes with energy, and not on its length. The second set of values has scattering in proportion to the density of states, which in doped crystals missed measurements by more, nearly always falling short, and sometimes had the wrong sign.", "The highest power factor is sought among the dopings of 10¹⁷ to 10²¹ per cm³ that give the coefficient the carriers' own sign, and leave the Fermi level within 0.5 eV of the gap.", "Doping only moves the Fermi level in the static crystal's bands, which is crude at 10²¹ per cm³. Phonon drag and polarons are left out, and whether the crystal can be so doped or so heated isn't calculated.", "The remaining notes are on the crystal's structure and ground state.", "r²SCAN+rVV10 puts Cu's and Ag's filled d levels too high, so such a compound's gap is typically 0.6 to 1.1 eV too narrow, and can close."], "caution": "Some of these results are doubtful; see the notes after them.", "values": {"net_doping_per_cm3": [1e+18, 1e+19, 1e+20, 1e+21], "seebeck_coefficient_microvolt_per_K": {"300 K": [-325, -146, -40, null], "600 K": [-415, -226, -79, null], "900 K": [-306, -279, -120, null]}, "seebeck_coefficient_with_scattering_by_density_of_states_microvolt_per_K": {"300 K": [-272, -103, -11, null], "600 K": [-359, -171, -28, null], "900 K": [-343, -217, -52, null]}, "seebeck_coefficient_by_axis_microvolt_per_K": {"a": {"300 K": [-325, -146, -39, null], "600 K": [-414, -225, -77, null], "900 K": [-289, -277, -118, null]}, "c": {"300 K": [-326, -147, -41, null], "600 K": [-418, -228, -82, null], "900 K": [-347, -284, -125, null]}}, "conductivity_over_relaxation_time_1e18_per_ohm_m_s": {"300 K": [0.099, 0.96, 7.4, null], "600 K": [0.09, 0.87, 6.9, null], "900 K": [0.13, 0.76, 6.0, null]}, "conductivity_over_relaxation_time_by_axis_1e18_per_ohm_m_s": {"a": {"300 K": [0.11, 1.0, 7.8, null], "600 K": [0.096, 0.93, 7.3, null], "900 K": [0.14, 0.81, 6.3, null]}, "c": {"300 K": [0.085, 0.82, 6.5, null], "600 K": [0.078, 0.76, 6.2, null], "900 K": [0.11, 0.67, 5.4, null]}}, "undoped_seebeck_coefficient_microvolt_per_K": {"300 K": -386, "600 K": -205, "900 K": -139}, "undoped_seebeck_coefficient_with_scattering_by_density_of_states_microvolt_per_K": {"300 K": -821, "600 K": -447, "900 K": -317}, "undoped_seebeck_coefficient_by_axis_microvolt_per_K": {"a": {"300 K": -322, "600 K": -166, "900 K": -110}, "c": {"300 K": -570, "600 K": -317, "900 K": -222}}, "undoped_conductivity_over_relaxation_time_1e18_per_ohm_m_s": {"300 K": 6.4e-06, "600 K": 0.0069, "900 K": 0.091}, "undoped_conductivity_over_relaxation_time_by_axis_1e18_per_ohm_m_s": {"a": {"300 K": 7.1e-06, "600 K": 0.0076, "900 K": 0.1}, "c": {"300 K": 4.9e-06, "600 K": 0.0053, "900 K": 0.072}}, "undoped_carriers_of_each_sign_per_cm3": {"300 K": 44000000000000.0, "600 K": 5.2e+16, "900 K": 7.9e+17}, "fermi_level_above_the_conduction_band_bottom_eV": {"300 K": [-0.03, 0.05, 0.25, null], "600 K": [-0.12, 0.01, 0.23, null], "900 K": [-0.21, -0.05, 0.19, null]}, "conductivity_mass_in_electron_masses": {"300 K": [0.28, 0.29, 0.38, null], "600 K": [0.31, 0.32, 0.41, null], "900 K": [0.36, 0.37, 0.47, null]}, "seebeck_mass_in_electron_masses": {"300 K": [0.27, 0.27, 0.29, null], "600 K": [0.28, 0.28, 0.29, null], "900 K": [0.29, 0.29, 0.32, null]}, "highest_power_factor_over_relaxation_time_1e10_W_per_m_K2_s": {"300 K": 2.0, "600 K": 5.3, "900 K": 8.8}, "doping_at_that_power_factor_per_cm3": {"300 K": 1e+19, "600 K": 3e+19, "900 K": 6e+19}, "seebeck_coefficient_at_that_power_factor_microvolt_per_K": {"300 K": -133, "600 K": -145, "900 K": -149}, "gap_of_these_bands_eV": 0.62}, "structure": {"cell": {"a": 6.865, "c": 8.349}, "sites": [["K", "2a", 0, 0, 0], ["Ag", "4d", 0, 0.5, 0.25], ["Sb", "2b", 0, 0, 0.5], ["S", "8i", 0.1996, 0.1996, 0.3409]], "relaxed_in": "r²SCAN+rVV10", "starting_structure": "a measured one from the Crystallography Open Database"}, "ground_state": {"method": "r²SCAN+rVV10", "program": "dft", "energy_above_hull_meV_per_atom": 8, "magnetic_order": "none"}, "notes_on_the_results": {"notes": ["The undoped crystal's own electrons and holes change the coefficient by 10 μV/K or more up to 10¹⁸ per cm³ at 900 K, and the second set's often at heavier doping and lower temperature too. Those values hang on the gap, and on giving electrons and holes the same relaxation time. r²SCAN usually makes a gap too narrow. HSE06 gives these bands a gap of 1.28 eV.", "The bands have a gap of 0.62 eV, against a gap of 0.62 eV without spin–orbit coupling.", "Within 0.3 eV of their bottom, the conduction bands have minima at Γ (one valley).", "A null Seebeck coefficient at one doping is where the Fermi level would lie over 0.5 eV beyond the gap, which wasn't calculated."]}, "run_times": {"this_property": ["r²SCAN single point, 2 runs (8 atoms): 14 s (75 k-points) and 22 s (192 k-points) on 4 vCPUs (Intel Xeon).", "r²SCAN single point with band energies, 2 runs (8 atoms, 5×5×5 k-mesh): 11 s (bands at 6 k-points) and 28 s (bands at 66 k-points) on 4 vCPUs (Intel Xeon).", "r²SCAN+SOC single point with band energies, 3 runs (8 atoms, 5×5×5 k-mesh): from 11 s (bands at 27 k-points) to 26 s (bands at 71 k-points) on 16 vCPUs (AMD EPYC), summing to 49 s.", "BoltzTraP2, band interpolation and Boltzmann transport (8 atoms, 6 bands, 80 irreducible k-points): 4 s on 4 vCPUs (AMD EPYC).", "BoltzTraP2, band interpolation and search for valleys (8 atoms, 6 bands, 80 irreducible k-points): 2 s on 4 vCPUs (AMD EPYC).", "Together these used 18 vCPU-minutes."]}}